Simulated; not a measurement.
{"material": "amorphous Al₆₈Si₃₂ oxide", "nominal_atomic_percent": {"Al": 25.56, "O": 62.41, "Si": 12.03}, "how_its_cells_were_made": "The learned potential PET-MAD-S 1.6 cooled 6 melts of about 100 atoms (starting temperature 3700 to 4400 K) at 81 to 96 K/ps, with its pressure corrected to DFT's, to 45% of their starting temperature, and then to 300 K in a few ps. VASP, in r²SCAN+rVV10 without spin, then relaxed each glass's atoms and volume at 0 K. Springs kept the hot anions from pairing. So fast a quench leaves more disorder than a real glass has, and the composition may really crystallise or unmix.", "cell": "Number 6 of 6. One cell's values scatter about the glass's.", "atoms_in_the_cell": {"Al": 26, "O": 63, "Si": 12}, "structure": {"method": "A learned potential's quench, last relaxed in r²SCAN+rVV10 by our DFT code.", "cubic_cell_side_angstrom": 10.845, "positions_angstrom": {"Al": [[7.86, 9.47, 8.51], [0.94, 7.85, 5.53], [1.36, 3.58, 2.75], [0.47, 10.69, 4.21], [7.75, 6.41, 9.62], [3.8, 4.55, 7.26], [9.94, 4.42, 4.91], [9.64, 9.96, 0.12], [1.07, 1.3, 0.45], [6.61, 3.36, 8.78], [10.7, 6.97, 10.69], [1.5, 4.6, 0.3], [0.78, 3.07, 8.62], [9.33, 4.13, 9.97], [6.89, 10.23, 1.62], [0.34, 8.75, 8.38], [0.08, 6.3, 2.82], [9.96, 10.32, 6.41], [10.05, 0.87, 8.73], [8.34, 6.73, 4.23], [8.59, 1.48, 4.4], [2.67, 7.7, 10.39], [3.89, 8.64, 4.56], [7.4, 5.17, 6.66], [9.04, 2.65, 7.01], [1.44, 2.7, 5.55]], "O": [[6.0, 10.65, 3.02], [9.13, 0.89, 7.15], [9.49, 2.75, 8.74], [5.28, 10.21, 9.78], [5.91, 8.95, 1.01], [0.93, 6.95, 4.12], [4.65, 1.73, 4.44], [7.42, 3.51, 7.21], [4.97, 10.05, 5.31], [4.38, 7.65, 10.09], [3.9, 1.72, 9.85], [9.04, 2.97, 5.27], [7.04, 1.06, 5.04], [9.07, 1.96, 2.83], [8.84, 10.57, 9.52], [10.64, 8.67, 10.13], [4.6, 8.56, 7.46], [0.45, 9.49, 5.53], [0.18, 7.29, 7.13], [10.19, 0.69, 0.75], [0.65, 3.83, 4.37], [7.55, 6.67, 0.51], [9.5, 5.54, 3.61], [1.11, 2.86, 1.19], [7.88, 6.57, 7.72], [0.76, 1.51, 9.53], [4.58, 0.45, 7.6], [6.82, 9.94, 7.24], [7.59, 0.83, 0.97], [2.68, 8.17, 5.93], [1.39, 1.21, 4.72], [8.48, 9.21, 1.19], [9.62, 0.12, 4.74], [7.7, 7.63, 2.97], [2.97, 3.22, 3.15], [3.17, 3.5, 5.79], [9.03, 7.74, 5.43], [4.79, 7.14, 4.56], [1.05, 5.16, 1.96], [7.08, 5.76, 4.97], [1.49, 6.38, 10.53], [3.18, 4.16, 10.82], [9.24, 8.7, 7.68], [3.16, 9.45, 3.26], [2.21, 8.51, 0.97], [3.17, 6.16, 7.56], [0.33, 4.19, 9.88], [9.98, 7.14, 1.51], [2.26, 0.24, 1.11], [9.0, 3.14, 0.52], [2.54, 3.51, 8.35], [0.21, 10.41, 7.91], [9.35, 5.37, 6.33], [6.96, 8.24, 9.47], [4.89, 3.91, 8.68], [5.38, 5.23, 6.52], [0.34, 2.95, 6.91], [7.52, 4.61, 9.59], [6.41, 1.69, 9.15], [9.53, 6.07, 9.77], [5.02, 4.44, 4.09], [2.16, 8.33, 8.65], [0.65, 9.86, 2.71]], "Si": [[3.63, 3.3, 9.58], [3.19, 7.74, 7.46], [5.57, 8.69, 10.33], [8.31, 7.59, 1.52], [5.26, 9.97, 6.97], [2.13, 9.74, 2.01], [5.43, 5.74, 4.94], [4.0, 3.19, 4.33], [9.31, 7.1, 6.89], [5.71, 0.52, 4.39], [8.89, 1.75, 1.26], [5.07, 0.83, 9.13]]}}, "density": {"method": "The volume that VASP's r²SCAN+rVV10 gave after the learned potential's quench.", "known_error": "It was 4% from the measured density (root mean square) in 45 oxide glasses and dense films.", "g_per_cm3": 2.66}, "thermal_conductivity": {"method": "Calculated by the harmonic theory of Allen and Feldman, in r²SCAN+rVV10 without spin, by our plane-wave PAW DFT code. That relaxed the cell's atoms again at its volume, to 0.003 eV/Å, and found its force constants by perturbation theory, at 500 eV and Γ. They were interpolated to 4×4×4 wavevectors, with the long-ranged forces of the Born charges. A mode's diffusivity sums its couplings to the others by the heat flux, and we gave that sum's delta function a Gaussian's standard deviation of 1.5 meV, which is four spacings of the lower half of the modes. The modes have Bose–Einstein statistics, and the structure is frozen at every temperature. Anharmonicity, the long free paths of sound waves, any electrons' heat and a film's interfaces are left out.", "known_error": "It usually reads low, and it failed its check on films. For about 55 bulk oxide glasses at room temperature, it gave a median 0.8 of the measured value, and 0.65 to 1.1 for eight in ten. About a quarter of those were measured as diffusivities, which we multiplied by our own heat capacities. For 19 oxide and nitride films the median was 0.8 too, but that range was 0.5 to 1.6, and it predicted the changes between one laboratory's films no better than assuming none. In–Zn and In–Ga–Zn oxides read 0.45 to 0.75, and no oxide of Hf or Zr could be checked. Other temperatures are nearly unchecked, and the cold values can be much lower still, as Si₃N₄'s was at 100 K.", "at_300_k_w_per_m_k": 1.11, "along_x_y_and_z_at_300_k_w_per_m_k": [1.04, 1.14, 1.16], "by_temperature_w_per_m_k": {"100 K": 0.482, "150 K": 0.715, "200 K": 0.889, "250 K": 1.02, "300 K": 1.11, "400 K": 1.24, "500 K": 1.32, "600 K": 1.37}}, "dielectric_response": {"method": "Perturbation theory in r²SCAN+rVV10 by our DFT code, on a shifted 2×2×2 mesh, with the ions' part from the harmonic modes at Γ. One soft mode can dominate that part in a cell.", "known_error": "These weren't themselves checked against measurements. In 356 oxide cells both constants were a median 2% above those of a method in VASP, whose static constant erred by about 25% against measured oxides. That one was 1.6 to 1.8 times too high for five of nine films with much La or Zr, and only 0.4 to 0.6 of the four highest measured constants, those of Nb₂O₅, SrTa₂O₆, LaLuO₃ and a bismuth borate.", "electronic_dielectric_constant": 2.47, "static_dielectric_constant": 6.32, "mean_born_charges_e": {"Al": 2.7, "O": -1.72, "Si": 3.16}}, "run_times": ["r²SCAN+rVV10 relaxation, perturbation theory with a field and Allen–Feldman sums in our DFT code (101 atoms): 415 s on 16 vCPUs (AMD EPYC)."]}